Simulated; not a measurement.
{"formula": "ZnPO3F", "space_group": "P-1", "property": "orbital make-up of the electronic states", "method": {"name": "r²SCAN, with Löwdin's projections of the states", "program": "our DFT code", "known_error": "In our tests on 61 crystals, our DFT code and VASP agreed within 0.05 eV on a centre and 1 point on a share nine times in ten, but another choice of orbitals often changes a share by 10 to 60% of itself, and typically moves a centre by 0.1 eV, or by 0.3 for an early metal's d and 0.7 for a metal's p."}, "notes": ["Our DFT code projects the states on free atoms' orbitals, made orthogonal by Löwdin's method, and our own script averages over energy, so counts and shares are approximate.", "A shell's centre is the mean energy of the middle 80% of its filled states, over all its element's atoms, and its marks are the means around their 10% and 90% points. Its count includes its share of the bonds, so a formally empty shell has one too.", "What a shell has below the lowest energy that is counted, as in the 2s bands of N, O and F, is left out, so its count can be short.", "In our tests against measurement (in arXiv:1505.05245 and arXiv:2007.11150), r²SCAN put the d states of Zn and Cd 1.6 to 3.2 eV too high.", "Energies are from the valence-band top, and states are counted down to −12 eV, or −17 for Zn 3d. A shell may have gaps between its marks, so its centre is a mean and needn't be a level. Weight in a distant band can pull a mark far out, and the centre too.", "The shares of the highest filled and the lowest empty state are means over any states that are degenerate with them. Those within 0.3 eV can differ, since a flatter band nearby can outweigh that state.", "The remaining notes are on the crystal's structure and ground state.", "The gap in r²SCAN is typically 20 to 30% too narrow, by our tests."], "caution": "Some of these results are doubtful; see the notes after them.", "structure": {"cell": {"a": 6.357, "b": 9.397, "c": 9.881, "alpha": 64.63, "beta": 73.1, "gamma": 71.95}, "sites": [["Zn", "2i", 0.0013, 0.0922, 0.3241], ["Zn", "2i", 0.2598, 0.3645, 0.2083], ["Zn", "2i", 0.4211, 0.3631, 0.4836], ["P", "2i", 0.0747, 0.7028, 0.4701], ["P", "2i", 0.2634, 0.5508, 0.852], ["P", "2i", 0.433, 0.9898, 0.7459], ["O", "2i", 0.0573, 0.6648, 0.7855], ["O", "2i", 0.072, 0.8635, 0.4734], ["O", "2i", 0.1294, 0.3657, 0.429], ["O", "2i", 0.2584, 0.5339, 0.0101], ["O", "2i", 0.2652, 0.9259, 0.72], ["O", "2i", 0.2946, 0.5821, 0.5018], ["O", "2i", 0.331, 0.1252, 0.2564], ["O", "2i", 0.4483, 0.1611, 0.6497], ["O", "2i", 0.4813, 0.5927, 0.7421], ["F", "2i", 0.0618, 0.7372, 0.3044], ["F", "2i", 0.2595, 0.3841, 0.8562], ["F", "2i", 0.3592, 0.9806, 0.9135]], "relaxed_in": "r²SCAN", "starting_structure": "a guess, made by putting other elements into another crystal's structure, and relaxing or resizing it with learned potentials"}, "values": {"filled_shells": {"Zn 3d": {"electrons_per_atom": 9.9, "centre_eV": -3.91, "lower_mark_eV": -5.5, "upper_mark_eV": -1.9}, "P 3p": {"electrons_per_atom": 1.0, "centre_eV": -5.41, "lower_mark_eV": -7.1, "upper_mark_eV": -2.0}, "O 2p": {"electrons_per_atom": 5.2, "centre_eV": -3.03, "lower_mark_eV": -6.9, "upper_mark_eV": -0.6}, "F 2p": {"electrons_per_atom": 5.5, "centre_eV": -4.95, "lower_mark_eV": -7.8, "upper_mark_eV": -2.7}}, "shares_within_0.3_eV_of_the_valence_band_top_percent": {"O 2p": 89, "Zn 3d": 9, "F 2p": 1, "the rest": 2}, "shares_within_0.3_eV_of_the_conduction_band_bottom_percent": {"O 2p": 3, "F 2p": 2, "the rest": 95}, "shares_of_the_highest_filled_state_percent": {"O 2p": 82, "Zn 3d": 15, "F 2p": 1, "the rest": 2}, "shares_of_the_lowest_empty_state_percent": {"F 2p": 2, "O 2p": 1, "the rest": 97}}, "ground_state": {"method": "r²SCAN", "program": "our DFT code", "energy_above_hull_meV_per_atom": 0, "magnetic_order": "none"}, "notes_on_the_results": {"notes": ["The rest of the states lies in shells that aren't named, such as most elements' outer s, or in no orbital, as between the atoms. At the conduction-band bottom it is so large that the named shells are a poor description. Most metals' empty p shells aren't projected on, so their neighbours' counts and shares take in part of that weight."]}, "run_times": {"this_property": ["Our DFT code, r²SCAN single point with density of states (36 atoms, 45 k-points, 490-point k-mesh for the density of states): 2.0 min on 16 vCPUs (AMD EPYC)."]}}